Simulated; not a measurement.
{"series": "decomposition of an adsorbed fragment, as the crystal changes (reaction: AsH₂* → AsH* + H*; face: (001)-2×1; cover of the other sites: none; site: neighbouring atoms of two dimers in one row; other atom's group: H)", "what_changes": "the crystal", "about": "These values are gathered from the members' own records, and the series may have further members that aren't given here. A pair of members is compared in the methods that have both. The methods disagree on it if two put it in opposite orders, each by more than any stated margin, and it's otherwise too close to tell if one is within that margin. Signs are counted likewise. A percentage is null where the mean size is within the margin. Agreement between methods doesn't show that they're right.", "quantities": [{"quantity": "the barrier from the lowest earlier minimum on the surface to the saddle, in eV", "methods_and_checks": ["Plane-wave PAW DFT on slabs in the DFT code, with no zero-point terms. A learned potential proposed the structures, r²SCAN+rVV10 converged them, and any other method is a single point on those. This sort of step missed our check against measurements. Against a barrier that we estimated from the measured lifetime of SiH₃ on Si(001) and an assumed prefactor, with zero-point terms added and the lowest of our mechanisms, r²SCAN+rVV10 was 0.34 eV too low (36% of its size). On the same structures the error was 0.34 eV (37%) in HSE06-D3(BJ), 0.53 eV (56%) in rev-vdW-DF2, 0.40 eV (43%) in RPBE. RPBE has no dispersion term, so can put a state that dispersion binds, as it does a large adsorbed molecule, far too high. The methods' agreement is therefore also counted without it."], "members": [{"member": "Ge, at neighbouring atoms of two dimers in one row (Ge–AsH₂ and Ge–H)", "r²SCAN+rVV10": 0.53, "HSE06-D3(BJ)": 0.63, "rev-vdW-DF2": 0.49, "RPBE": 0.58}, {"member": "Si, at neighbouring atoms of two dimers in one row (Si–AsH₂ and Si–H)", "note": "Its own record lists a doubt. ", "r²SCAN+rVV10": 0.47, "HSE06-D3(BJ)": 0.5, "rev-vdW-DF2": 0.24, "RPBE": 0.35}], "agreement": {"margin": 0.03, "all methods but RPBE": {"on_each_member's_sign": {"agree": 2, "disagree": 0}, "on_each_pair's_order": {"agree": 1, "disagree": 0}}, "all methods": {"on_each_member's_sign": {"agree": 2, "disagree": 0}, "on_each_pair's_order": {"agree": 1, "disagree": 0}}, "HSE06-D3(BJ) against r²SCAN+rVV10": {"on_each_member's_sign": {"agree": 2, "disagree": 0}, "on_each_pair's_order": {"agree": 1, "disagree": 0}, "mean_difference": 0.065, "mean_absolute_difference_as_percent_of_the_mean_size": 13.0, "mean_absolute_difference_in_changes_between_members_as_percent_of_their_mean_size": 116.7}, "rev-vdW-DF2 against r²SCAN+rVV10": {"on_each_member's_sign": {"agree": 2, "disagree": 0}, "on_each_pair's_order": {"agree": 1, "disagree": 0}, "mean_difference": -0.135, "mean_absolute_difference_as_percent_of_the_mean_size": 27.0, "mean_absolute_difference_in_changes_between_members_as_percent_of_their_mean_size": 316.7}, "RPBE against r²SCAN+rVV10": {"on_each_member's_sign": {"agree": 2, "disagree": 0}, "on_each_pair's_order": {"agree": 1, "disagree": 0}, "mean_difference": -0.035, "mean_absolute_difference_as_percent_of_the_mean_size": 17.0, "mean_absolute_difference_in_changes_between_members_as_percent_of_their_mean_size": 283.3}}}, {"quantity": "the largest rise on the whole way from the reactants to the products, any desorption included, in eV", "methods_and_checks": ["Plane-wave PAW DFT on slabs in the DFT code, with no zero-point terms. A learned potential proposed the structures, r²SCAN+rVV10 converged them, and any other method is a single point on those. This sort of step missed our check against measurements. Against a barrier that we estimated from the measured lifetime of SiH₃ on Si(001) and an assumed prefactor, with zero-point terms added and the lowest of our mechanisms, r²SCAN+rVV10 was 0.34 eV too low (36% of its size). On the same structures the error was 0.34 eV (37%) in HSE06-D3(BJ), 0.53 eV (56%) in rev-vdW-DF2, 0.40 eV (43%) in RPBE. RPBE has no dispersion term, so can put a state that dispersion binds, as it does a large adsorbed molecule, far too high. The methods' agreement is therefore also counted without it."], "members": [{"member": "Ge, at neighbouring atoms of two dimers in one row (Ge–AsH₂ and Ge–H)", "r²SCAN+rVV10": 0.53, "HSE06-D3(BJ)": 0.63, "rev-vdW-DF2": 0.49, "RPBE": 0.58}, {"member": "Si, at neighbouring atoms of two dimers in one row (Si–AsH₂ and Si–H)", "note": "Its own record lists a doubt. ", "r²SCAN+rVV10": 0.47, "HSE06-D3(BJ)": 0.5, "rev-vdW-DF2": 0.24, "RPBE": 0.35}], "agreement": {"margin": 0.03, "all methods but RPBE": {"on_each_member's_sign": {"agree": 2, "disagree": 0}, "on_each_pair's_order": {"agree": 1, "disagree": 0}}, "all methods": {"on_each_member's_sign": {"agree": 2, "disagree": 0}, "on_each_pair's_order": {"agree": 1, "disagree": 0}}, "HSE06-D3(BJ) against r²SCAN+rVV10": {"on_each_member's_sign": {"agree": 2, "disagree": 0}, "on_each_pair's_order": {"agree": 1, "disagree": 0}, "mean_difference": 0.065, "mean_absolute_difference_as_percent_of_the_mean_size": 13.0, "mean_absolute_difference_in_changes_between_members_as_percent_of_their_mean_size": 116.7}, "rev-vdW-DF2 against r²SCAN+rVV10": {"on_each_member's_sign": {"agree": 2, "disagree": 0}, "on_each_pair's_order": {"agree": 1, "disagree": 0}, "mean_difference": -0.135, "mean_absolute_difference_as_percent_of_the_mean_size": 27.0, "mean_absolute_difference_in_changes_between_members_as_percent_of_their_mean_size": 316.7}, "RPBE against r²SCAN+rVV10": {"on_each_member's_sign": {"agree": 2, "disagree": 0}, "on_each_pair's_order": {"agree": 1, "disagree": 0}, "mean_difference": -0.035, "mean_absolute_difference_as_percent_of_the_mean_size": 17.0, "mean_absolute_difference_in_changes_between_members_as_percent_of_their_mean_size": 283.3}}}, {"quantity": "the reaction energy, in eV", "methods_and_checks": ["Plane-wave PAW DFT on slabs in the DFT code, with no zero-point terms. A learned potential proposed the structures, r²SCAN+rVV10 converged them, and any other method is a single point on those. This sort of step missed our check against measurements. Against a barrier that we estimated from the measured lifetime of SiH₃ on Si(001) and an assumed prefactor, with zero-point terms added and the lowest of our mechanisms, r²SCAN+rVV10 was 0.34 eV too low (36% of its size). On the same structures the error was 0.34 eV (37%) in HSE06-D3(BJ), 0.53 eV (56%) in rev-vdW-DF2, 0.40 eV (43%) in RPBE. RPBE has no dispersion term, so can put a state that dispersion binds, as it does a large adsorbed molecule, far too high. The methods' agreement is therefore also counted without it."], "members": [{"member": "Ge, at neighbouring atoms of two dimers in one row (Ge–AsH₂ and Ge–H)", "r²SCAN+rVV10": -0.73, "HSE06-D3(BJ)": -0.65, "rev-vdW-DF2": -0.41, "RPBE": -0.37}, {"member": "Si, at neighbouring atoms of two dimers in one row (Si–AsH₂ and Si–H)", "note": "Its own record lists a doubt. ", "r²SCAN+rVV10": -1.37, "HSE06-D3(BJ)": -1.33, "rev-vdW-DF2": -1.38, "RPBE": -1.3}], "agreement": {"margin": 0.03, "all methods but RPBE": {"on_each_member's_sign": {"agree": 2, "disagree": 0}, "on_each_pair's_order": {"agree": 1, "disagree": 0}}, "all methods": {"on_each_member's_sign": {"agree": 2, "disagree": 0}, "on_each_pair's_order": {"agree": 1, "disagree": 0}}, "HSE06-D3(BJ) against r²SCAN+rVV10": {"on_each_member's_sign": {"agree": 2, "disagree": 0}, "on_each_pair's_order": {"agree": 1, "disagree": 0}, "mean_difference": 0.06, "mean_absolute_difference_as_percent_of_the_mean_size": 5.7, "mean_absolute_difference_in_changes_between_members_as_percent_of_their_mean_size": 6.2}, "rev-vdW-DF2 against r²SCAN+rVV10": {"on_each_member's_sign": {"agree": 2, "disagree": 0}, "on_each_pair's_order": {"agree": 1, "disagree": 0}, "mean_difference": 0.155, "mean_absolute_difference_as_percent_of_the_mean_size": 15.7, "mean_absolute_difference_in_changes_between_members_as_percent_of_their_mean_size": 51.6}, "RPBE against r²SCAN+rVV10": {"on_each_member's_sign": {"agree": 2, "disagree": 0}, "on_each_pair's_order": {"agree": 1, "disagree": 0}, "mean_difference": 0.215, "mean_absolute_difference_as_percent_of_the_mean_size": 20.5, "mean_absolute_difference_in_changes_between_members_as_percent_of_their_mean_size": 45.3}}}]}